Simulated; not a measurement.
{"formula": "TlLu2F7", "space_group": "Cmmm", "property": "orbital make-up of the electronic states", "method": {"name": "r²SCAN, with Löwdin's projections of the states", "program": "our DFT code", "known_error": "In our tests on 61 crystals, our DFT code and VASP agreed within 0.05 eV on a centre and 1 point on a share nine times in ten, but another choice of orbitals often changes a share by 10 to 60% of itself, and typically moves a centre by 0.1 eV, or by 0.3 for an early metal's d and 0.7 for a metal's p."}, "notes": ["Our DFT code projects the states on free atoms' orbitals, made orthogonal by Löwdin's method, and our own script averages over energy, so counts and shares are approximate.", "A shell's centre is the mean energy of the middle 80% of its filled states, over all its element's atoms, and its marks are the means around their 10% and 90% points. Its count includes its share of the bonds, so a formally empty shell has one too.", "What a shell has below the lowest energy that is counted, as in the 2s bands of N, O and F, is left out, so its count can be short.", "Energies are from the valence-band top, and states are counted down to −12 eV, or −17 for Tl 6s. A shell may have gaps between its marks, so its centre is a mean and needn't be a level. Weight in a distant band can pull a mark far out, and the centre too.", "The shares of the highest filled and the lowest empty state are means over any states that are degenerate with them. Those within 0.3 eV can differ, since a flatter band nearby can outweigh that state.", "The rest of the states lies in shells that aren't named, such as most elements' outer s, or in no orbital, as between the atoms. Most metals' empty p shells aren't projected on, so their neighbours' counts and shares take in part of that weight.", "The d shell of Lu is wide enough to take in part of the neighbours' states, so its weight in the filled states can be too high.", "r²SCAN puts Lu's filled 4f levels too high, so their centre is too shallow, and their share of the highest filled states can be too high.", "These states are calculated without spin–orbit coupling, which would split Lu 4f and Tl 6p.", "The remaining notes are on the crystal's structure and ground state.", "Without spin–orbit coupling, the gap in r²SCAN of a halide of Tl or Pb is typically about 10% too narrow.", "With spin–orbit coupling a gap in r²SCAN is usually too narrow, so it needn't be nearer the real one than the gap without."], "values": {"filled_shells": {"Tl 6s": {"electrons_per_atom": 1.9, "centre_eV": -1.3, "lower_mark_eV": -3.8, "upper_mark_eV": -0.1}, "Tl 6p": {"electrons_per_atom": 0.3, "centre_eV": -2.57, "lower_mark_eV": -3.6, "upper_mark_eV": -1.2}, "Lu 5d": {"electrons_per_atom": 1.0, "centre_eV": -3.17, "lower_mark_eV": -3.9, "upper_mark_eV": -1.9}, "Lu 4f": {"electrons_per_atom": 14.0, "centre_eV": -0.61, "lower_mark_eV": -1.3, "upper_mark_eV": -0.4}, "F 2p": {"electrons_per_atom": 5.6, "centre_eV": -2.42, "lower_mark_eV": -3.7, "upper_mark_eV": -1.0}}, "shares_within_0.3_eV_of_the_valence_band_top_percent": {"F 2p": 36, "Tl 6s": 33, "Lu 4f": 30, "Lu 5d": 1, "the rest": 1}, "shares_within_0.3_eV_of_the_conduction_band_bottom_percent": {"Tl 6p": 76, "Lu 5d": 5, "F 2p": 3, "the rest": 16}, "shares_of_the_highest_filled_state_percent": {"Tl 6s": 54, "F 2p": 40, "Lu 4f": 6}, "shares_of_the_lowest_empty_state_percent": {"Tl 6p": 75, "Lu 5d": 5, "F 2p": 3, "the rest": 17}}, "structure": {"cell": {"a": 6.876, "b": 11.133, "c": 4.27}, "sites": [["Tl", "2a", 0, 0, 0], ["Lu", "4j", 0, 0.3071, 0.5], ["F", "2c", 0.5, 0, 0.5], ["F", "4i", 0, 0.2955, 0], ["F", "8q", 0.1891, 0.1452, 0.5]], "relaxed_in": "r²SCAN", "starting_structure": "a calculated one, made by putting other elements into a structure from the Materials Project or the Crystallography Open Database and relaxing it with the learned potential PET-OMat"}, "ground_state": {"method": "r²SCAN", "program": "our DFT code", "energy_above_hull_meV_per_atom": 21, "magnetic_order": "none"}, "run_times": {"this_property": ["Our DFT code, r²SCAN single point with density of states (10 atoms, 150 k-points, 1,300-point k-mesh for the density of states): 23 s on 16 vCPUs (Intel Xeon)."]}}